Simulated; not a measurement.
{"formula": "La2MgWO6", "space_group": "P-1", "property": "magnetic ground state among collinear orders", "method": {"name": "r²SCAN+U (U = 3 eV on W)", "program": "dft", "known_error": "On oxides and halides with a U in our tests, it told rightly whether a magnet has a net moment or is an antiferromagnet in 158 of 184, missed measured ordered moments by 0.3 μB on average, and gave an order to 10 of 11 that really have none. Its competing phases and elements may have used any of our builds. Put on one zero, their energies agreed within 0.13 meV per atom in nine of ten, but about one magnetic run in fifty ended in another state."}, "notes": ["The moments are spins alone, and a site's is that within a sphere whose radius is about 0.4 of its atom's shortest bond. That holds only a third to three quarters of a 4d or 5d ion's spin.", "A label such as O1 counts that element's sites, in the structure's order.", "The values with spin–orbit coupling rest on a further run, with no atom moved and the spins started along c. All the others leave it out.", "The gap in r²SCAN+U may be too narrow, but a U on Mo or W can also open a gap in a crystal that is really a metal.", "The magnetic orders were compared without spin–orbit coupling, which is strong on W, and can change which is lowest."], "caution": "Some of these results are doubtful; see the notes after them.", "structure": {"cell": {"a": 5.553, "b": 5.602, "c": 5.624, "alpha": 61.64, "beta": 61.52, "gamma": 60.45}, "sites": [["La", "2i", 0.2486, 0.2612, 0.237], ["Mg", "1a", 0, 0, 0], ["W", "1h", 0.5, 0.5, 0.5], ["O", "2i", 0.19, 0.3081, 0.8019], ["O", "2i", 0.2507, 0.8393, 0.6523], ["O", "2i", 0.3184, 0.7055, 0.1858]], "relaxed_in": "r²SCAN+U (U = 3 eV on W)", "starting_structure": "a calculated one from the Alexandria database"}, "values": {"magnetic_order": "antiferromagnetic", "kind_of_order_is_decided_in_this_method": true, "net_moment_μB_per_formula_unit": 0.0, "site_moments_μB": {"W": [0.89, -0.89], "O1": [0.04, -0.04]}, "with_spin_orbit": {"sizes_of_spin_moments_μB": {"W": 0.87}}, "without_it_on_the_same_k_points": {"sizes_of_spin_moments_μB": {"W": 0.89}}, "list_of_orders": [{"order": "the ground state's order (spins opposed in all of the W–W pairs at 5.55 Å, 1/3 at 5.61 Å and all at 5.75 Å)", "energy_meV_per_magnetic_atom": -6.6}, {"order": "spins opposed in all of the W–W pairs at 5.55 Å, 2/3 at 5.61 Å and all at 5.75 Å", "energy_meV_per_magnetic_atom": -4.8}, {"order": "spins opposed in none of the W–W pairs at 5.55 Å, 1/3 at 5.61 Å and all at 5.75 Å", "energy_meV_per_magnetic_atom": -3.6}, {"order": "spins opposed in all of the W–W pairs at 5.55 Å, 2/3 at 5.61 Å and none at 5.75 Å", "energy_meV_per_magnetic_atom": -3.5}, {"order": "parallel spins", "energy_meV_per_magnetic_atom": 0}]}, "ground_state": {"method": "r²SCAN+U", "program": "dft", "energy_above_hull_meV_per_atom": 40}, "notes_on_the_results": {"notes": ["By their coarse meshes of k-points, the list's energies can be several meV off.", "The lowest calculated mixture of competing phases rests on the fitted energy of W, with which that metal's compounds are usually off by 0.1 eV for each of its atoms, and seldom by over 0.3. Alloys and other metal-rich compounds of W are left out in r²SCAN+U, and one of them might lower the mixture.", "Spins are opposed in all of the W–W pairs at 5.55 Å and in 1/3 at 5.61 Å. The spins form alternating (110) layers, 4.0 Å apart.", "This is the lowest state found from nine collinear starts. The list's distances and energies, per W, are from rougher runs with fewer k-points, on the structure relaxed from parallel spins. With the full k-points, and relaxed only where that promised a gain, this state lies 6.5 meV per W below parallel spins. Relaxing this order promised next to no gain, so its structure is the one to which the parallel start relaxed. The list leaves out further states, from −2.8 up.", "The electrons with a U may settle in several states, and this is the lowest that a search found in this cell."]}}